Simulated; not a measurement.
{"formula": "Na3MoN3", "space_group": "Cc", "property": "electric field gradients and quadrupole couplings", "method": {"name": "r²SCAN", "program": "dft", "known_error": "In our tests on 74 crystals, 83 quadrupole couplings of various elements lay typically 10% from the measured ones, and within 25% four times in five, though small ones can be far off."}, "notes": ["The gradients are for atoms at rest. Vzz is the tensor's principal value of largest size. A coupling is the size of eQVzz/h, for the isotope's tabulated quadrupole moment Q (Stone, IAEA, INDC(NDS)-0833, 2021). A site's number counts its element's sites in the structure's order.", "The remaining notes are on the crystal's structure and ground state.", "The gap in r²SCAN is typically 20 to 30% too narrow, by our tests."], "caution": "Some of these results are doubtful; see the notes after them.", "values": {"sites": {"Na1": {"Vzz_1e21_V_per_m2": -1.28, "asymmetry": 0.25, "Vzz_axis": "at 33° to its shortest bond (to N)", "isotope": "23Na", "quadrupole_coupling_size_MHz": 3.22, "highest_NQR_line_MHz": 1.63}, "Na2": {"Vzz_1e21_V_per_m2": -1.22, "asymmetry": 0.58, "Vzz_axis": "at 14° to its shortest bond (to N)", "isotope": "23Na", "quadrupole_coupling_size_MHz": 3.06, "highest_NQR_line_MHz": 1.61}, "Na3": {"Vzz_1e21_V_per_m2": -1.16, "asymmetry": 0.71, "Vzz_axis": "at 22° to its shortest bond (to N)", "isotope": "23Na", "quadrupole_coupling_size_MHz": 2.91, "highest_NQR_line_MHz": 1.57}, "Na4": {"Vzz_1e21_V_per_m2": 0.59, "asymmetry": 0.38, "Vzz_axis": "at 86° to its shortest bond (to N)", "isotope": "23Na", "quadrupole_coupling_size_MHz": 1.49, "highest_NQR_line_MHz": 0.76}, "Na5": {"Vzz_1e21_V_per_m2": 1.53, "asymmetry": 0.95, "Vzz_axis": "at 83° to its shortest bond (to N)", "isotope": "23Na", "quadrupole_coupling_size_MHz": 3.85, "highest_NQR_line_MHz": 2.2}, "Na6": {"Vzz_1e21_V_per_m2": 1.49, "asymmetry": 0.25, "Vzz_axis": "at 68° to its shortest bond (to N)", "isotope": "23Na", "quadrupole_coupling_size_MHz": 3.74, "highest_NQR_line_MHz": 1.89}, "Mo1": {"Vzz_1e21_V_per_m2": 3.8, "asymmetry": 0.61, "isotope": "95Mo", "quadrupole_coupling_size_MHz": 2.02, "highest_NQR_line_MHz": 0.571}, "Mo2": {"Vzz_1e21_V_per_m2": 4.62, "asymmetry": 0.25, "isotope": "95Mo", "quadrupole_coupling_size_MHz": 2.46, "highest_NQR_line_MHz": 0.729}, "N1": {"Vzz_1e21_V_per_m2": 1.71, "asymmetry": 0.57, "isotope": "14N", "quadrupole_coupling_size_MHz": 0.846, "highest_NQR_line_MHz": 0.755}, "N2": {"Vzz_1e21_V_per_m2": 2.67, "asymmetry": 0.88, "isotope": "14N", "quadrupole_coupling_size_MHz": 1.32, "highest_NQR_line_MHz": 1.28}, "N3": {"Vzz_1e21_V_per_m2": 2.56, "asymmetry": 0.97, "isotope": "14N", "quadrupole_coupling_size_MHz": 1.26, "highest_NQR_line_MHz": 1.25}, "N4": {"Vzz_1e21_V_per_m2": 1.41, "asymmetry": 0.87, "isotope": "14N", "quadrupole_coupling_size_MHz": 0.699, "highest_NQR_line_MHz": 0.677}, "N5": {"Vzz_1e21_V_per_m2": 2.42, "asymmetry": 0.95, "isotope": "14N", "quadrupole_coupling_size_MHz": 1.19, "highest_NQR_line_MHz": 1.18}, "N6": {"Vzz_1e21_V_per_m2": -2.39, "asymmetry": 0.93, "isotope": "14N", "quadrupole_coupling_size_MHz": 1.18, "highest_NQR_line_MHz": 1.16}}}, "structure": {"cell": {"a": 13.651, "b": 10.923, "c": 6.331, "beta": 116.82}, "sites": [["Na", "4a", 0, 0.0166, 0], ["Na", "4a", 0.0179, 0.4788, 0.432], ["Na", "4a", 0.1467, 0.2359, 0.5335], ["Na", "4a", 0.2569, 0.4788, 0.259], ["Na", "4a", 0.2661, 0.036, 0.9712], ["Na", "4a", 0.3858, 0.2897, 0.0401], ["Mo", "4a", 0.1285, 0.2599, 0.9912], ["Mo", "4a", 0.381, 0.2377, 0.5653], ["N", "4a", 0.0292, 0.3037, 0.1198], ["N", "4a", 0.0817, 0.13, 0.7957], ["N", "4a", 0.1381, 0.389, 0.8252], ["N", "4a", 0.2746, 0.2226, 0.2387], ["N", "4a", 0.3441, 0.1342, 0.7401], ["N", "4a", 0.3769, 0.3924, 0.6617]], "relaxed_in": "r²SCAN", "starting_structure": "a calculated one from the Materials Project"}, "ground_state": {"method": "r²SCAN", "program": "dft", "energy_above_hull_meV_per_atom": 0, "magnetic_order": "none"}, "notes_on_the_results": {"notes": ["Where the asymmetry is near 1, Vzz's sign and axis say little."]}, "run_times": {"this_property": ["r²SCAN single point with electric field gradients (28 atoms, 96 k-points): 40 s on 16 vCPUs (Intel Xeon)."]}}